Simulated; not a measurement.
{"material": "amorphous Zn₅₈Si₃₀W₁₂ oxide", "nominal_atomic_percent": {"O": 60.63, "Si": 11.81, "W": 4.72, "Zn": 22.83}, "how_its_cells_were_made": "The learned potential PET-MAD-S 1.6 cooled 6 melts of about 101 atoms (starting temperature 3500 to 4000 K) at 78 to 87 K/ps, with its pressure corrected to DFT's, to 45% of their starting temperature, and then to 300 K in a few ps. VASP, in r²SCAN+rVV10 without spin, then relaxed each glass's atoms and volume at 0 K. Springs kept the hot anions from pairing. So fast a quench leaves more disorder than a real glass has, and the composition may really crystallise or unmix.", "cell": "Number 6 of 6. One cell's values scatter about the glass's.", "atoms_in_the_cell": {"O": 62, "Si": 12, "W": 5, "Zn": 23}, "structure": {"method": "A learned potential's quench, last relaxed in r²SCAN+rVV10 by our DFT code.", "cubic_cell_side_angstrom": 11.226, "positions_angstrom": {"O": [[2.15, 8.39, 6.77], [3.18, 5.59, 5.37], [3.58, 9.29, 11.01], [5.86, 4.54, 1.83], [8.53, 5.46, 6.18], [9.1, 0.94, 4.46], [6.06, 2.99, 8.77], [7.45, 2.33, 6.01], [5.09, 6.89, 6.55], [2.3, 10.96, 6.58], [5.67, 4.41, 5.78], [8.38, 7.96, 6.65], [10.24, 7.92, 2.21], [4.5, 0.05, 10.01], [3.78, 11.06, 4.33], [0.07, 10.33, 2.98], [4.09, 0.18, 1.39], [2.17, 7.18, 10.24], [10.35, 3.74, 7.5], [4.52, 8.8, 3.05], [3.03, 4.72, 10.91], [5.35, 9.41, 5.54], [7.04, 6.88, 1.56], [2.35, 2.62, 6.62], [6.22, 1.88, 2.09], [10.93, 2.15, 2.22], [7.63, 6.97, 4.24], [4.65, 1.17, 6.93], [1.33, 1.25, 4.58], [10.39, 10.37, 11.02], [7.94, 4.53, 3.39], [5.22, 6.11, 3.91], [1.58, 8.64, 1.33], [11.21, 9.68, 5.85], [2.33, 2.67, 1.1], [4.78, 2.82, 0.19], [6.43, 9.59, 0.36], [7.97, 10.85, 9.75], [6.21, 10.77, 3.41], [1.85, 0.06, 11.13], [10.24, 7.15, 4.9], [7.28, 3.23, 11.21], [3.65, 7.15, 1.21], [9.7, 1.29, 7.02], [8.34, 10.82, 1.49], [0.67, 9.94, 8.4], [5.57, 7.27, 10.35], [5.49, 9.28, 8.03], [8.67, 2.64, 9.11], [9.14, 9.36, 4.28], [1.29, 7.89, 4.02], [0.7, 5.28, 6.19], [7.77, 10.93, 6.41], [3.8, 2.34, 4.4], [7.64, 5.12, 9.46], [1.24, 4.61, 8.73], [0.27, 4.64, 0.72], [8.56, 8.19, 10.65], [1.34, 4.16, 3.42], [0.02, 1.8, 9.07], [3.0, 2.34, 9.68], [10.51, 6.29, 8.31]], "Si": [[8.48, 1.1, 5.96], [9.98, 2.35, 8.22], [1.21, 9.74, 6.94], [0.09, 5.07, 7.67], [3.28, 3.16, 11.03], [4.77, 5.72, 5.48], [2.62, 8.05, 0.27], [7.37, 3.49, 9.61], [8.75, 6.89, 5.43], [4.98, 9.96, 4.08], [6.1, 3.12, 1.08], [3.45, 10.95, 11.2]], "W": [[10.76, 8.63, 3.67], [8.58, 9.95, 11.09], [6.77, 5.81, 2.97], [0.86, 3.44, 1.89], [2.84, 1.2, 5.5]], "Zn": [[1.56, 6.9, 5.67], [9.34, 9.67, 6.3], [5.84, 10.87, 6.89], [0.45, 11.22, 9.7], [10.88, 0.82, 3.76], [4.44, 1.36, 2.89], [8.14, 10.75, 3.42], [8.73, 5.82, 8.08], [5.48, 9.33, 9.91], [5.41, 8.2, 1.28], [7.66, 4.04, 5.25], [4.19, 6.12, 10.63], [1.64, 2.74, 8.44], [2.78, 8.04, 2.89], [7.36, 6.72, 10.67], [1.99, 4.08, 5.3], [4.69, 1.57, 8.95], [5.67, 2.8, 6.78], [0.61, 10.28, 1.12], [3.99, 8.52, 7.05], [1.21, 5.56, 10.4], [6.2, 11.22, 1.39], [6.52, 8.18, 6.7]]}}, "density": {"method": "The volume that VASP's r²SCAN+rVV10 gave after the learned potential's quench.", "known_error": "It was 4% from the measured density (root mean square) in 45 oxide glasses and dense films.", "g_per_cm3": 4.4}, "thermal_conductivity": {"method": "Calculated by the harmonic theory of Allen and Feldman, in r²SCAN+rVV10 without spin, by our plane-wave PAW DFT code. That relaxed the cell's atoms again at its volume, to 0.003 eV/Å, and found its force constants by perturbation theory, at 500 eV and Γ. They were interpolated to 4×4×4 wavevectors, with the long-ranged forces of the Born charges. A mode's diffusivity sums its couplings to the others by the heat flux, and we gave that sum's delta function a Gaussian's standard deviation of 1.1 meV, which is four spacings of the lower half of the modes. The modes have Bose–Einstein statistics, and the structure is frozen at every temperature. Anharmonicity, the long free paths of sound waves, any electrons' heat and a film's interfaces are left out.", "known_error": "It usually reads low, and it failed its check on films. For about 55 bulk oxide glasses at room temperature, it gave a median 0.8 of the measured value, and 0.65 to 1.1 for eight in ten. About a quarter of those were measured as diffusivities, which we multiplied by our own heat capacities. For 19 oxide and nitride films the median was 0.8 too, but that range was 0.5 to 1.6, and it predicted the changes between one laboratory's films no better than assuming none. In–Zn and In–Ga–Zn oxides read 0.45 to 0.75, and no oxide of Hf or Zr could be checked. Other temperatures are nearly unchecked, and the cold values can be much lower still, as Si₃N₄'s was at 100 K.", "at_300_k_w_per_m_k": 0.542, "along_x_y_and_z_at_300_k_w_per_m_k": [0.533, 0.569, 0.523], "by_temperature_w_per_m_k": {"100 K": 0.339, "150 K": 0.424, "200 K": 0.477, "250 K": 0.514, "300 K": 0.542, "400 K": 0.578, "500 K": 0.601, "600 K": 0.615}}, "dielectric_response": {"method": "Perturbation theory in r²SCAN+rVV10 by our DFT code, on a shifted 2×2×2 mesh, with the ions' part from the harmonic modes at Γ. One soft mode can dominate that part in a cell.", "known_error": "These weren't themselves checked against measurements. In 356 oxide cells both constants were a median 2% above those of a method in VASP, whose static constant erred by about 25% against measured oxides. That one was 1.6 to 1.8 times too high for five of nine films with much La or Zr, and only 0.4 to 0.6 of the four highest measured constants, those of Nb₂O₅, SrTa₂O₆, LaLuO₃ and a bismuth borate.", "electronic_dielectric_constant": 3.04, "static_dielectric_constant": 8.86, "mean_born_charges_e": {"O": -1.81, "Si": 3.28, "W": 4.87, "Zn": 2.1}}, "run_times": ["r²SCAN+rVV10 relaxation, perturbation theory with a field and Allen–Feldman sums in our DFT code (102 atoms): 734 s on 16 vCPUs (Intel Xeon)."]}